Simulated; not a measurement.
{"formula": "V2C", "space_group": "Pbcn", "property": "relaxed structure and ground state", "method": {"name": "HSEsol", "program": "dft", "in_general": "The crystal is relaxed with density functional theory in a plane-wave PAW code, using HSEsol, a hybrid of PBEsol with a quarter of exact exchange at short range, with spin. DFT starts from a learned potential's guess (PET-MAD or PET-OMat) where that lies near the starting structure, and from the starting structure too where the guess goes far. A few collinear magnetic orders are tried wherever a moment survives, and the relaxation keeps the starting symmetry unless such an order lowers it. All this is at 0 K, for perfectly ordered crystals, without zero-point energy, spin–orbit coupling, a Hubbard U or long-range dispersion forces. Here r²SCAN relaxes each crystal first and searches its magnetic orders. HSEsol then relaxes it again on a coarser k-mesh, and its energy is corrected to the usual mesh by the change that r²SCAN shows between the two. In HSE06, where we tested it, that leaves an error of about 2 meV per atom in an insulator, and up to 20 in a metal. Where both functionals give a crystal no moments and a gap of over 0.15 eV, and r²SCAN shows that the coarser mesh displaces its structure, that is corrected in the same way.", "caveats": ["HSEsol keeps HSE06's screening length, which HSE06's authors chose partly by its agreement with 13 solids' measured band gaps."]}, "notes": ["HSEsol began from r²SCAN's result, and ran on a coarser k-mesh. Its energy is corrected to the usual mesh by the change that r²SCAN shows between the two, which in a metal leaves it uncertain by 5 to 20 meV per atom."], "caution": "Some of these results are doubtful; see the notes after them.", "values": {"volume_Å3_per_atom": 10.33, "density_g_per_cm3": 6.1, "formation_energy_eV_per_atom": -0.648, "band_gap_eV": 0.0, "magnetic_order": "none"}, "structure": {"cell": {"a": 4.418, "b": 5.719, "c": 4.908}, "sites": [["V", "8d", 0.2376, 0.1151, 0.0748], ["C", "4c", 0, 0.3765, 0.25]], "relaxed_in": "HSEsol", "starting_structure": "a measured one from the Crystallography Open Database", "before_relaxation": {"space_group": "Pbcn", "cell": {"a": 4.567, "b": 5.744, "c": 5.026}, "sites": [["V", "8d", 0.247, 0.132, 0.079], ["C", "4c", 0, 0.38, 0.25]]}}, "measured": ["Measured at an unlisted temperature: a = 4.567 Å, b = 5.744 Å and c = 5.026 Å (Dopovidi Akademii Nauk Ukrains'koi RSR, Seriya A: Fiziko-Matematichni Ta Tekhnichni Nauki 41, 387, 1979; COD 1533881). The relaxed volume is 5.9% smaller. In the measured cell, the relaxed fractional coordinates put every atom within 0.11 Å of its measured place."], "notes_on_the_results": {"notes": ["Relaxed V₂C: space group Pbcn, 12 atoms in the primitive cell, 10.33 Å³ per atom, 6.10 g/cm³", "Neighbours: V has 3 C (1 at 1.97, 1 at 1.99 and 1 at 2.02 Å) and 12 V at 2.58 to 2.90 Å. C has 6 V (2 at 1.97, 2 at 1.99 and 2 at 2.02 Å) [CV₆ octahedron, angles 84 to 93°].", "Formation energy: −0.648 eV per atom, from bcc V (space group Im-3m, ferromagnetic in the lowest state that our search found in HSEsol, unlike the real metal) and graphite (space group P6_3/mmc).", "Magnetism: no moments. No lower state with moments came from a search in r²SCAN, or from a start with high spins in HSEsol.", "A second start, with a U on the open shells, didn't converge in at least one of the states that were compared. So a lower state may have been missed, which can lie 0.2 eV per atom below this one.", "r²SCAN had relaxed the crystal to 10.79 Å³ per atom.", "Band gap (HSEsol): none, so it is a metal."]}, "run_times": {"this_calculation": ["r²SCAN single point, 11 runs (12 atoms): from 6 s (108 k-points) to 41 s (252 k-points, spin-polarised, light settings) on 4 vCPUs, summing to 4.3 min.", "r²SCAN single point, 2 runs (12 atoms, 252 k-points, spin-polarised, light settings): 8 to 9 s each on 16 vCPUs (Intel Xeon).", "r²SCAN relaxation (12 atoms, 300 k-points, 7 steps): 12 s on 16 vCPUs (Intel Xeon).", "HSEsol single point, 2 runs (12 atoms, 108 k-points): 1.8 min and 2.3 min (spin-polarised) on 16 vCPUs (Intel Xeon).", "HSEsol single point, with its SCF unconverged, 2 runs (12 atoms, 108 k-points, spin-polarised): 1.9 to 2.2 min each on 16 vCPUs.", "HSEsol relaxation (12 atoms, 108 k-points, 6 steps): 11 min on 16 vCPUs (Intel Xeon).", "Together these used 5.5 vCPU-hours."]}}